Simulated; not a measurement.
{"material": "amorphous Ta₇₈Nb₁₂Hf₁₀ oxide", "nominal_atomic_percent": {"Hf": 2.9, "Nb": 3.48, "O": 71.01, "Ta": 22.61}, "how_its_cells_were_made": "The learned potential PET-MAD-S 1.6 cooled 6 melts of about 100 atoms (starting temperature 4300 to 4500 K) at 95 to 99 K/ps, with its pressure corrected to DFT's, to 45% of their starting temperature, and then to 300 K in a few ps. VASP, in r²SCAN+rVV10 without spin, then relaxed each glass's atoms and volume at 0 K. Springs kept the hot anions from pairing. So fast a quench leaves more disorder than a real glass has, and the composition may really crystallise or unmix.", "cell": "Number 1 of 6. One cell's values scatter about the glass's.", "atoms_in_the_cell": {"Hf": 3, "Nb": 3, "O": 71, "Ta": 23}, "structure": {"method": "A learned potential's quench, last relaxed in r²SCAN+rVV10 by our DFT code.", "cubic_cell_side_angstrom": 11.26, "positions_angstrom": {"Hf": [[2.56, 10.09, 9.83], [2.63, 4.6, 9.04], [3.63, 9.96, 6.78]], "Nb": [[5.09, 8.73, 0.7], [10.9, 8.97, 6.22], [4.44, 7.73, 4.58]], "O": [[3.6, 3.65, 7.54], [2.45, 9.25, 8.1], [1.14, 5.09, 7.51], [8.94, 6.6, 4.37], [9.6, 1.48, 9.61], [3.3, 1.05, 1.9], [0.39, 7.65, 7.31], [11.18, 7.55, 1.89], [6.32, 10.01, 0.4], [10.38, 6.92, 10.27], [3.23, 3.55, 10.62], [11.18, 1.49, 7.47], [1.37, 8.79, 10.98], [5.77, 9.02, 3.88], [3.99, 8.77, 10.57], [7.1, 2.98, 0.9], [1.56, 9.91, 2.52], [7.96, 9.43, 5.01], [6.34, 1.34, 9.93], [8.61, 8.79, 11.07], [10.77, 4.69, 5.58], [4.8, 0.32, 4.11], [6.23, 7.18, 0.42], [9.29, 9.04, 7.11], [10.2, 4.69, 2.81], [0.77, 1.94, 0.01], [10.33, 4.38, 8.66], [7.04, 3.6, 5.15], [7.33, 10.99, 2.75], [0.62, 10.41, 6.79], [1.58, 2.71, 5.96], [4.15, 5.97, 8.65], [4.39, 4.65, 2.72], [10.01, 10.15, 1.93], [4.11, 7.91, 6.54], [1.37, 5.48, 3.81], [7.73, 3.36, 9.22], [10.95, 10.34, 4.59], [5.97, 6.62, 3.62], [0.72, 10.96, 9.52], [8.66, 5.81, 1.14], [5.26, 1.61, 7.06], [4.43, 3.15, 4.8], [1.21, 3.0, 8.79], [10.48, 1.82, 5.15], [7.94, 8.42, 2.34], [8.4, 0.48, 0.33], [2.2, 6.24, 0.98], [9.47, 3.25, 0.33], [1.87, 0.63, 4.17], [7.04, 4.59, 2.87], [3.31, 9.47, 4.76], [7.6, 0.85, 5.38], [6.67, 7.55, 5.91], [4.77, 5.8, 5.54], [5.79, 10.18, 6.36], [3.34, 7.02, 3.37], [6.39, 7.97, 8.28], [3.04, 0.68, 10.57], [9.12, 3.33, 6.81], [2.76, 0.57, 6.56], [9.34, 6.36, 7.61], [11.18, 7.86, 4.53], [2.07, 3.5, 1.86], [4.05, 9.55, 2.04], [8.73, 2.6, 3.27], [1.36, 6.06, 9.83], [4.44, 10.67, 8.67], [6.66, 5.18, 7.32], [7.88, 5.92, 9.66], [7.45, 10.62, 8.22]], "Ta": [[0.71, 0.76, 5.65], [11.22, 9.23, 2.98], [2.61, 5.16, 2.46], [3.22, 10.93, 3.14], [2.57, 2.14, 0.42], [8.54, 2.43, 5.11], [11.04, 6.23, 8.49], [10.76, 5.8, 4.13], [5.67, 4.61, 4.15], [8.54, 3.95, 1.86], [0.04, 3.44, 7.06], [0.15, 1.42, 9.49], [0.72, 7.19, 0.15], [8.3, 4.73, 8.11], [8.04, 6.97, 11.14], [7.34, 9.08, 7.03], [8.06, 2.19, 10.73], [3.63, 2.37, 6.27], [5.93, 0.46, 8.41], [6.52, 10.82, 4.38], [8.22, 10.13, 1.16], [5.34, 6.56, 7.38], [7.51, 7.73, 4.02]]}}, "density": {"method": "The volume that VASP's r²SCAN+rVV10 gave after the learned potential's quench.", "known_error": "It was 4% from the measured density (root mean square) in 45 oxide glasses and dense films.", "g_per_cm3": 7.11}, "thermal_conductivity": {"method": "Calculated by the harmonic theory of Allen and Feldman, in r²SCAN+rVV10 without spin, by our plane-wave PAW DFT code. That relaxed the cell's atoms again at its volume, to 0.003 eV/Å, and found its force constants by perturbation theory, at 500 eV and Γ. They were interpolated to 4×4×4 wavevectors, with the long-ranged forces of the Born charges. A mode's diffusivity sums its couplings to the others by the heat flux, and we gave that sum's delta function a Gaussian's standard deviation of 1.1 meV, which is four spacings of the lower half of the modes. The modes have Bose–Einstein statistics, and the structure is frozen at every temperature. Anharmonicity, the long free paths of sound waves, any electrons' heat and a film's interfaces are left out.", "known_error": "It usually reads low, and it failed its check on films. For about 55 bulk oxide glasses at room temperature, it gave a median 0.8 of the measured value, and 0.65 to 1.1 for eight in ten. About a quarter of those were measured as diffusivities, which we multiplied by our own heat capacities. For 19 oxide and nitride films the median was 0.8 too, but that range was 0.5 to 1.6, and it predicted the changes between one laboratory's films no better than assuming none. In–Zn and In–Ga–Zn oxides read 0.45 to 0.75, and no oxide of Hf or Zr could be checked. Other temperatures are nearly unchecked, and the cold values can be much lower still, as Si₃N₄'s was at 100 K.", "at_300_k_w_per_m_k": 0.627, "along_x_y_and_z_at_300_k_w_per_m_k": [0.621, 0.643, 0.618], "by_temperature_w_per_m_k": {"100 K": 0.342, "150 K": 0.45, "200 K": 0.527, "250 K": 0.584, "300 K": 0.627, "400 K": 0.685, "500 K": 0.72, "600 K": 0.742}}, "dielectric_response": {"method": "Perturbation theory in r²SCAN+rVV10 by our DFT code, on a shifted 2×2×2 mesh, with the ions' part from the harmonic modes at Γ. One soft mode can dominate that part in a cell.", "known_error": "These weren't themselves checked against measurements. In 356 oxide cells both constants were a median 2% above those of a method in VASP, whose static constant erred by about 25% against measured oxides. That one was 1.6 to 1.8 times too high for five of nine films with much La or Zr, and only 0.4 to 0.6 of the four highest measured constants, those of Nb₂O₅, SrTa₂O₆, LaLuO₃ and a bismuth borate.", "electronic_dielectric_constant": 4.17, "static_dielectric_constant": 17.3, "mean_born_charges_e": {"Hf": 5.48, "Nb": 5.18, "O": -2.44, "Ta": 6.14}}, "run_times": ["r²SCAN+rVV10 relaxation, perturbation theory with a field and Allen–Feldman sums in our DFT code (100 atoms): 615 s on 16 vCPUs (AMD EPYC)."]}